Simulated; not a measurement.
{"formula": "ZrRhAu2", "space_group": "I-4m2", "property": "plasma frequency and Fermi velocity", "method": {"name": "r²SCAN", "program": "The DFT code and BoltzTraP2 26.3.1", "known_error": "In our tests on 28 metals, its plasma frequencies missed the measured ones by 13% in the median and were mostly too high, most of all in the magnets Fe and FeSn, at 1.7 and 2.6 times the measured."}, "notes": ["BoltzTraP2 interpolated the bands from 278 irreducible k-points. The sums over the Fermi surface are at 300 K, without spin–orbit coupling. The plasma frequency is Drude's, unscreened. All electrons are taken to have one mean free path λ, which isn't calculated. Correlations that make electrons heavier are left out."], "caution": "The crystal's structure or ground state is in some doubt; see the notes after the results.", "values": {"plasma_frequency_eV": 4.38, "rms_fermi_velocity_1e5_m_per_s": 6.19, "resistivity_times_mean_free_path_1e-16_ohm_m2": 16.5, "lowest_plasma_frequency_eV": 4.1, "highest_plasma_frequency_eV": 4.88, "resistivity_times_mean_free_path_along_best_axis_1e-16_ohm_m2": 13.1, "resistivity_times_mean_free_path_along_worst_axis_1e-16_ohm_m2": 19.0}, "structure": {"cell": {"a": 4.077, "c": 8.197}, "sites": [["Zr", "2a", 0, 0, 0], ["Rh", "2c", 0, 0.5, 0.25], ["Au", "2b", 0, 0, 0.5], ["Au", "2d", 0, 0.5, 0.75]], "relaxed_in": "r²SCAN", "starting_structure": "a calculated one from the Alexandria database"}, "ground_state": {"method": "r²SCAN", "program": "dft", "energy_above_hull_meV_per_atom": 11, "magnetic_order": "none"}, "notes_on_the_results": {"notes": ["The plasma frequency is 4.10 eV in the ab plane and 4.88 along c, with a root mean square of 4.38. On their own k-mesh, these sums have 0.33 states per eV and atom at the Fermi level.", "The resistivity times λ is 19.0 × 10⁻¹⁶ Ω m² in the ab plane and 13.1 along c, with a harmonic mean of 16.5.", "The remaining notes are on the crystal's structure and ground state.", "Another structure of this formula, one built by analogy with a form of HfRhAu₂, in space group P4/nmm, lies 10 meV per atom below the crystal."]}, "run_times": {"this_property": ["r²SCAN single point with band energies, 3 runs (4 atoms, 800 k-points): from 12 s (bands at 105 k-points) to 24 s (bands at 320 k-points) on 4 vCPUs (Intel Xeon), summing to 56 s.", "BoltzTraP2, band interpolation and Boltzmann transport, 2 runs (4 atoms, 3 bands): 7 s (105 irreducible k-points) and 8 s (278 irreducible k-points) on 4 vCPUs (AMD EPYC).", "Together these used 4.7 vCPU-minutes."]}}